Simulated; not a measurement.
{"formula": "Al(SO4)(OH)", "space_group": "C2/c", "property": "refractive index and optical absorption", "method": {"name": "r²SCAN by independent particles, moved to HSE06's gap, without excitons, local fields, phonons or spin–orbit coupling", "program": "dft", "known_error": "In our tests on 54 crystals with direct gaps over 1.2 eV, it missed the refractive index measured below the gap by 3% on average, while Abbe numbers were about a quarter too high, and absorption near the edge was often only half the measured."}, "notes": ["The onsets share the error of HSE06's gap. In our tests on 19 crystals other than halides to which it gave over 6 eV, HSE06 missed the measured gap, mostly an edge of absorption, by 0.65 eV on average, and was usually too narrow.", "The remaining notes are on the crystal's structure and ground state.", "The gap in r²SCAN is typically 20 to 30% too narrow, by our tests."], "values": {"refractive_index_at_long_wavelengths": 1.61, "electronic_permittivity": 2.6, "refractive_index_at_589_nm": 1.62, "refractive_index_at_589_nm_by_polarisation": {"at 9° from a": 1.61, "nearly perpendicular to the ab plane": 1.61, "along b": 1.64}, "birefringence_at_long_wavelengths": 0.031, "birefringence_at_589_nm": 0.031, "abbe_number": 96, "onset_of_direct_absorption_at_1_per_μm_eV": 8.89, "onset_above_band_gap_eV": 0.78, "onset_of_direct_absorption_at_10_per_μm_eV": 9.98, "direct_absorption_at_589_nm_per_μm": 0, "efficiency_of_an_ideal_solar_cell_0.5_μm_thick_by_direct_absorption_percent": 0.0}, "structure": {"cell": {"a": 7.116, "b": 7.056, "c": 7.016, "beta": 119.27}, "sites": [["Al", "4a", 0, 0, 0], ["H", "4e", 0, 0.2222, 0.25], ["S", "4e", 0, 0.6234, 0.25], ["O", "4e", 0, 0.0853, 0.25], ["O", "8f", 0.0021, 0.2562, 0.5791], ["O", "8f", 0.1881, 0.502, 0.8457]], "relaxed_in": "r²SCAN", "starting_structure": "a calculated one from the Materials Project"}, "ground_state": {"method": "r²SCAN", "program": "dft", "energy_above_hull_meV_per_atom": 0, "magnetic_order": "none"}, "notes_on_the_results": {"notes": ["Every transition is moved up by 1.26 eV, which makes the least direct gap 8.24 eV, as in HSE06. The band gap in HSE06 is 8.11 eV, and without phonons nothing is absorbed between the two.", "The transition across r²SCAN's least direct gap, at Γ, is forbidden or nearly so: its Kane energy 2|p|²/m is under 0.01 eV. The first transition at that point whose mean Kane energy is 1 eV or more lies 1.38 eV higher.", "Direct absorption that is under 1 per μm, but can still matter in a thick piece, begins at the least direct gap of 8.24 eV.", "Some polarisation reaches 1 per μm at 8.49 eV, and at 9.74 eV all of them do, a spread of 1.25 eV. The first polarisation lies nearly perpendicular to the bc plane and the last along b, 90° apart.", "Up to 15 eV, the mean ε₂, smoothed, has peaks of 3.9 at 11.4 eV and 3.2 at 13.8 eV."]}, "run_times": {"this_property": ["HSE06 single point with band energies (16 atoms, 45 k-points, bands at 5 k-points): 15 s on 16 vCPUs (AMD EPYC).", "r²SCAN single point with independent-particle optics, 2 runs (16 atoms, 128 k-points): 13 s (1 k-point for the optics, 31 empty bands) and 2.8 min (44 empty bands) on 4 vCPUs (AMD EPYC).", "Together these used 16 vCPU-minutes."]}}